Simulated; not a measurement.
{"formula": "InCr5S8", "space_group": "P1", "property": "lattice thermal conductivity", "of": {"temperature_K": 300}, "method": {"name": "harmonic phonons by finite displacements in r²SCAN", "program": "Our DFT code for the forces and phonopy 4.13 for the interpolation, with our own scripts for the force constants and sums", "known_error": "In our tests of r²SCAN, 11 of 136 crystals with a measured structure had an imaginary mode, and in 7 crystals whose lowest mode was at 20i to 73i cm⁻¹, VASP's lay within 9 cm⁻¹ of it."}, "notes": ["Wavevectors q are in the reciprocal axes of the conventional cell.", "The remaining notes are on the crystal's structure and ground state.", "r²SCAN can choose the wrong magnetic order, or give one to a crystal that really has none."], "caution": "The crystal's structure or ground state is in some doubt; see the notes after the results.", "structure": {"cell": {"a": 3.415, "b": 8.715, "c": 9.117, "alpha": 75.19, "beta": 79.32, "gamma": 89.78}, "sites": [["In", "1a", 0, 0, 0], ["Cr", "1a", 0.2699, 0.4996, 0.9998], ["Cr", "1a", 0.5504, 0.1656, 0.411], ["Cr", "1a", 0.5953, 0.5172, 0.3166], ["Cr", "1a", 0.9054, 0.482, 0.6835], ["Cr", "1a", 0.9489, 0.8335, 0.589], ["S", "1a", 0.0134, 0.3421, 0.4802], ["S", "1a", 0.086, 0.0107, 0.3397], ["S", "1a", 0.1656, 0.6711, 0.1706], ["S", "1a", 0.3355, 0.3279, 0.8293], ["S", "1a", 0.4127, 0.9886, 0.6603], ["S", "1a", 0.486, 0.657, 0.5198], ["S", "1a", 0.6924, 0.3446, 0.1524], ["S", "1a", 0.8405, 0.6546, 0.8474]], "relaxed_in": "r²SCAN", "starting_structure": "a calculated one from the Materials Project"}, "values": {"conductivity_W_per_m_K": null}, "ground_state": {"method": "r²SCAN", "program": "our DFT code", "energy_above_hull_meV_per_atom": 0, "magnetic_order": "antiferromagnetic"}, "notes_on_the_results": {"notes": ["No conductivity was calculated, since the Boltzmann equation needs every phonon to be real.", "There are imaginary modes at 4 of the 8 wavevectors that were calculated. The lowest calculated mode is 26i cm⁻¹ at q = (1/2, 0, 0). It has 100% of its kinetic energy on In, and moves the atoms mostly along c. In moves furthest. So the crystal would distort at 0 K, unless zero-point motion prevents it. Heat can make such a structure stable, which harmonic phonons can't show.", "The remaining notes are on the crystal's structure and ground state.", "The crystal's structure is within 0.1 Å of space group C2.", "The crystal's relaxation began in space group Cm with 14 atoms in the primitive cell, and didn't keep that symmetry.", "In rougher runs, whose k-points may differ, another magnetic order lies only 1.4 meV per Cr above the one that is given, and has a gap in r²SCAN that is about 0.4 eV narrower.", "Without a U, the gap in r²SCAN of a compound with moments on an open d shell can be several times too narrow."]}, "run_times": {"this_property": ["Our DFT code, r²SCAN single point, 379 runs (spin-polarised): from 36 s (28 atoms, 64 k-points) to 5.3 min (56 atoms, 32 k-points) on 16 vCPUs, summing to 11 h.", "Our DFT code, PBEsol+U single point, 2 runs (28 atoms, spin-polarised): 17 s (24 k-points) and 65 s (96 k-points) on 16 vCPUs (AMD EPYC).", "Our DFT code, PBEsol+U relaxation, 2 runs (28 atoms, spin-polarised): 57 s (84 k-points, 2 steps) and 58 s (48 k-points, 7 steps) on 16 vCPUs (AMD EPYC).", "Our DFT code, PBEsol+U single point with band energies, 3 runs (28 atoms, 84 k-points, spin-polarised): from 41 s (bands at 15 k-points) to 2.2 min (bands at 155 k-points) on 16 vCPUs (AMD EPYC), summing to 4.1 min.", "Our DFT code, PBEsol+U DFPT permittivity and Born charges with their ground state (28 atoms, 48 k-points, further k-points of its own for the field's response, spin-polarised): 4.3 min on 16 vCPUs (AMD EPYC).", "phonopy, phonon spectrum and thermal properties from given force constants (14 atoms): 6 s on 4 vCPUs (AMD EPYC).", "phonopy, phonon density of states from given force constants (14 atoms): 4 s on 4 vCPUs (AMD EPYC).", "Together these used 180 vCPU-hours."]}}